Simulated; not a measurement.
{"formula": "SbSBr", "space_group": "Pnma", "property": "the gap and the moments in a hybrid functional", "method": {"name": "a hybrid functional, starting from the crystal as relaxed in r²SCAN+rVV10", "program": "dft", "settings": {"hybrid": "B3LYP"}, "run_in": "B3LYP", "as_run": ["The DFT code calculated the crystal as relaxed in r²SCAN+rVV10, with no atom moved, in B3LYP, which has 20% exact exchange at every range, with parameters fitted to molecules."], "in_general": "Bands and any moments are made self-consistent in the hybrid from the ground state's magnetic order, with atoms held and without spin–orbit coupling. The less a crystal screens, the more exact exchange it needs. In our tests against 125 nonmagnetic solids' measured gaps, HSE06 was mostly nearer where PBE0 gave under 5 eV, which averaged 0.5 too wide. PBE0 was nearer above. Beyond 6.5 eV both fell short. The DFT code gives the levels and the moments, and our own scripts find the band edges among them."}, "notes": ["The DFT code calculated the crystal as relaxed in r²SCAN+rVV10, with no atom moved, in B3LYP, which has 20% exact exchange at every range, with parameters fitted to molecules."], "structure": {"cell": {"a": 8.332, "b": 3.948, "c": 9.774}, "sites": [["Sb", "4c", 0.1199, 0.25, 0.1331], ["S", "4c", 0.339, 0.25, 0.4531], ["Br", "4c", 0.0129, 0.25, 0.6762]], "relaxed_in": "r²SCAN+rVV10", "starting_structure": "a measured one from the Crystallography Open Database"}, "values": {"band_gap_by_B3LYP_in_eV": 2.84}, "notes_on_the_results": {"notes": ["Band gap (B3LYP): 2.84 eV, indirect, from a point near k = (0, 0.22, 0) to a point near k = (0.25, 0, 0.33). The least direct gap is 3.00 eV, at a point near k = (0.21, 0, 0.37). r²SCAN+rVV10's own gap is 1.96 eV, and its least direct gap is 2.11 eV. Here k is in the reciprocal axes of the conventional cell."]}, "run_times": {"this_calculation": ["B3LYP single point with band energies (12 atoms, 32 k-points, bands at 4 k-points): 22 s on 16 vCPUs (AMD EPYC)."]}}